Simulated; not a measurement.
{"formula": "Zn2AlO2N", "space_group": "Cmc2_1", "property": "point defect", "of": {"defect": "Zn vacancy"}, "method": {"name": "DD-RSH-CAM supercell at one k-point, with the atoms held where r²SCAN left them after a search in PBEsol, and corrected for its size", "program": "VASP 6.6.1, with our DFT code for the band gap and the permittivities, and pydefect 0.10.1 for the correction", "known_error": "This sort of defect wasn't checked systematically, but donors' levels deeper than 0.1 eV were 0.4 eV from measured ones on average, and anion vacancies' 0.2 eV."}, "notes": ["Charges from +4 to −2 were calculated, in a supercell of 72 atoms whose images lie 9.5 Å apart. There, at one mean-value k-point, away from Γ, VASP relaxed 38 defect structures with PBEsol, and then, with r²SCAN, the best at each charge that the defect held. A relaxation stops, often at its first step in the second functional, once it is predicted to gain under 4 meV more in the first or 8 meV in the second, and that gain is counted. One that runs out of steps may have up to 50 meV left. The size correction (after Kumagai and Oba) uses a static permittivity of 8.0 to 10.1 by axis.", "At a charge of 0 or above, the vacancy's holes can bond the anions around it in many ways. So further starting structures brought those anions together, or moved one towards the empty site. The most promising new structures, if any, were also relaxed in r²SCAN, and count where it finds them clearly lower. A still lower one isn't ruled out.", "Each charge's spin was chosen at a k-point that splits degenerate levels, and in PBEsol unless another came close there, so a higher one may be the true one. Only the nearest neighbours are listed, so longer bonds may be left out.", "The remaining notes are on the crystal's structure and ground state.", "The gap of an oxide of Zn, Cd, In or tetravalent Sn in r²SCAN is often half the real one."], "caution": "Some of these results are doubtful; see the notes after them.", "structure": {"cell": {"a": 9.463, "b": 5.531, "c": 5.169}, "sites": [["Zn", "8b", 0.1594, 0.1751, 0], ["Al", "4a", 0, 0.3406, 0.4963], ["O", "8b", 0.1551, 0.1761, 0.6045], ["N", "4a", 0, 0.3548, 0.1405]], "relaxed_in": "r²SCAN", "starting_structure": "a calculated one from the Alexandria database"}, "values": {"host_band_gap_eV": 4.41, "stable_charges": [4, 2, 0, -1, -2], "further_charges_may_be_stable": true, "transition_levels": [{"charges": "+4/+2", "above_valence_band_eV": 0.66, "below_conduction_band_eV": 3.75}, {"charges": "+2/0", "above_valence_band_eV": 1.01, "below_conduction_band_eV": 3.4}, {"charges": "0/-1", "above_valence_band_eV": 1.57, "below_conduction_band_eV": 2.83}, {"charges": "-1/-2", "above_valence_band_eV": 3.68, "below_conduction_band_eV": 0.73}]}, "ground_state": {"method": "r²SCAN", "program": "our DFT code", "energy_above_hull_meV_per_atom": 10, "magnetic_order": "none"}, "notes_on_the_results": {"notes": ["VASP then ran DD-RSH-CAM on seven of the defect's structures and on the perfect cell, with the atoms held. Those are the states that were stable in r²SCAN or might become so, and the hybrid hasn't tested any other charge. The valence-band top is the perfect cell's highest level, moved by r²SCAN's step from its k-point to the true top, and the gap of 4.4 eV is DD-RSH-CAM's by our DFT code. DD-RSH-CAM's share of exact exchange falls from 100% at short range to 24% at long range, which is the inverse of the crystal's electronic permittivity, and is half way between at 0.3 Å.", "As the Fermi level rises through the gap, the defect's charge goes from +4 to +2, then 0, then −1, then −2. (+4/+2) lies 0.66 eV above the valence-band top and 3.75 eV below the conduction-band bottom. It takes more than one electron at once (negative U), and there the charge +3 lies 0.14 eV higher. (+2/0) lies 1.01 eV above the valence-band top and 3.40 eV below the conduction-band bottom. It takes more than one electron at once (negative U), and there the charge +1 lies 0.22 eV higher. (0/−1) lies 1.57 eV above the valence-band top and 2.83 eV below the conduction-band bottom. (−1/−2) lies 3.68 eV above the valence-band top and 0.73 eV below the conduction-band bottom.", "Counting from the valence-band top, the study from r²SCAN's energies, in HSE06's gap of 3.3 eV, has (+3/+2) at 0.21 eV; (+2/−1) at 0.40 eV; (−1/−2) at 2.69 eV. That puts (+3/+2) 3.10 eV, (+2/−1) 2.91 eV and (−1/−2) 0.62 eV below HSE06's conduction-band bottom.", "At a charge of −2, its nearest N (at first 1.95 Å away) moves about 0.1 Å outwards, and its 3 nearest O (at first 2.01 to 2.04 Å away) move about 0.2 Å outwards. At a charge of −1, with one unpaired electron and 85% of the atoms' spin on one N, its nearest N (at first 1.95 Å away) moves about 0.2 Å outwards, and its 3 nearest O (at first 2.01 to 2.04 Å away) move about 0.15 Å outwards. At a charge of 0, with two unpaired electrons and 67% of the atoms' spin on two N, its nearest N (at first 1.95 Å away) moves about 0.2 Å outwards, and its 3 nearest O (at first 2.01 to 2.04 Å away) move about 0.25 Å outwards. At a charge of +2, one O atom nearby moves 1.7 Å, into the empty site, and then has 1 N at 1.25 Å. At a charge of +4, one N atom nearby moves 1.9 Å, into the empty site, and then has 2 O at 1.22 to 1.42 Å.", "At a charge of +3, DD-RSH-CAM leaves a force of 4.5 eV/Å, net of any in the perfect cell, on an atom of a localised state that misses being stable by 0.14 eV, so that state might gain up to some tenths of an eV by relaxing.", "The study in r²SCAN has these doubts, which the hybrid hasn't tested. With the Fermi level at the valence-band top, Al on Zn's site and a distant vacancy of Al together cost 4.4 eV less, so there this vacancy may turn into such a pair.", "In the study in r²SCAN, the last hole at a charge of +4 and +2 is bound hardly more deeply, if at all, than one that traps itself in the perfect crystal, which gains 0.30 eV with its self-interaction avoided. So it may belong or pass to the host, and those charges may not be stable. In our tests on nine oxides of Zn, Cd or main-group metals, DD-RSH-CAM's gap was always wider than the measured one, by 0.7 eV on average. So this gap may be too wide, and levels may lie nearer one edge or both than is given."]}, "run_times": {"this_property": ["Our DFT code, r²SCAN DFPT permittivity and Born charges with their ground state (12 atoms, 120 k-points, further k-points of its own for the field's response): 18 s on 16 vCPUs (AMD EPYC).", "Our DFT code, RPA@r²SCAN dielectric matrix at one q-point with its ground state (12 atoms, 4 k-points, 1,214 empty bands, 150 eV screening cutoff): 14 s on 16 vCPUs (AMD EPYC).", "Our DFT code, DD-RSH-CAM single point (12 atoms, 105 k-points): 27 s on 16 vCPUs (AMD EPYC).", "Our DFT code, DD-RSH-CAM's screened stand-in single point with band energies (12 atoms, 105 k-points, bands at 4 k-points): 1.7 min on 16 vCPUs (AMD EPYC).", "Our DFT code, r²SCAN single point (12 atoms, 72 k-points): 8 s on 4 vCPUs (AMD EPYC).", "Our DFT code, HSE06 single point with band energies (12 atoms, 105 k-points, bands at 4 k-points): 80 s on 16 vCPUs (AMD EPYC).", "Our DFT code, r²SCAN single point with band energies (12 atoms, 126 k-points, bands at 4 k-points): 25 s on 4 vCPUs (Intel Xeon Platinum 8259CL).", "Our DFT code, r²SCAN DFPT Γ-point phonons, permittivity and Born charges with their ground state (12 atoms, 120 k-points, further k-points of its own for the field's response): 38 s on 16 vCPUs (AMD EPYC).", "pydefect, finite-size charge corrections, 38 runs: 2 to 3 s each on 4 vCPUs, summing to 77 s.", "Its runs, timed or not, include those on the perfect crystal, and the semilocal search for the defect's structures."]}}